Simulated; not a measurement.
{"formula": "C2H2O4", "space_group": "Pbca", "property": "band gap under pressure", "method": {"name": "r²SCAN+rVV10, from cells of slightly less and more volume with the shape and atoms relaxed, at 0 K", "program": "dft", "known_error": "In our tests of r²SCAN on nine mostly stiff crystals without moments, the gap's dE/d ln V was on average 1.0 eV from the measured one and its dE/dP 7 meV per GPa, though a soft crystal's error per GPa can be many times that."}, "notes": ["Its molecules, chains or layers are only weakly bound to one another, so the modulus, and any slope per GPa, is rough.", "The remaining notes are on the crystal's structure and ground state.", "In a crystal of molecules, the gap in r²SCAN+rVV10 was typically 35 to 45% narrower than by G₀W₀ in our tests."], "caution": "Some of these results are doubtful; see the notes after them.", "values": {"gap_slope_with_pressure_meV_per_GPa": -23.4, "gap_slope_with_log_volume_eV": 0.54, "least_direct_gap_slope_with_log_volume_eV": 0.54, "hydrostatic_bulk_modulus_GPa": 23.3}, "structure": {"cell": {"a": 6.01, "b": 7.546, "c": 6.353}, "sites": [["C", "8c", 0.0826, 0.0585, 0.0606], ["H", "8c", 0.152, 0.1943, 0.5995], ["O", "8c", 0.0422, 0.2254, 0.0293], ["O", "8c", 0.2302, 0.504, 0.6691]], "relaxed_in": "r²SCAN+rVV10", "starting_structure": "a measured one from the Crystallography Open Database"}, "ground_state": {"method": "r²SCAN+rVV10", "program": "dft", "energy_above_hull_meV_per_atom": 95, "band_gap_eV": 3.62, "magnetic_order": "none"}, "notes_on_the_results": {"notes": ["With 2% less and more volume (steps of 0.02 in ln V), and the shape and atoms relaxed, the pressure changes by +0.50 and −0.43 GPa, which is a bulk modulus of 23.3 GPa. Each 1% of volume changes a by 0.25%, b by 0.29% and c by 0.46%.", "The r²SCAN+rVV10 gap changes by −10 meV when squeezed and by +11 meV when stretched, so dE/d ln V is 0.54 eV and dE/dP is −23.4 meV per GPa.", "The gap stays direct, so the least direct gap has nearly the same slope.", "A slope of under 1 eV in the volume is within the method's error, so even its sign is unsure.", "The remaining notes are on the crystal's structure and ground state.", "Its volume ends 8% smaller than in the measured structure from which it began. The calculation leaves out thermal and zero-point expansion."]}, "run_times": {"this_property": ["r²SCAN+rVV10 relaxation in a fixed cell, 8 runs (32 atoms, 150 k-points): from 7 s (2 steps) to 38 s (6 steps) on 16 vCPUs, summing to 2.8 min.", "r²SCAN+rVV10 single point with band energies, 3 runs (32 atoms, 36 k-points, bands at 47 k-points): 11 to 19 s each on 16 vCPUs (Intel Xeon), summing to 41 s.", "Together these used 56 vCPU-minutes."]}}